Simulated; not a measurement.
{"formula": "La3O3(PO4)", "space_group": "C2/m", "property": "effective masses", "method": {"name": "r²SCAN without spin–orbit coupling or phonons, as the bare bands' conductivity masses, averaged over each edge's carriers at 300 K", "program": "The DFT code and BoltzTraP2 26.3.1", "known_error": "We have no test on bands as narrow as its holes', whose masses depend strongly on the functional, and whose real carriers often hop as small polarons, while in our tests the electrons' masses of 12 semiconductors were 8% off HSE06's."}, "notes": ["A carrier's mass is the harmonic mean over directions.", "The distance to the next band is the least at one k-point, among the states within 0.1 eV of the edge.", "Coordinates of k are in the reciprocal axes of the conventional cell.", "The remaining notes are on the crystal's structure and ground state.", "The gap in r²SCAN is typically 20 to 30% too narrow, by our tests."], "caution": "Some of these results are doubtful; see the notes after them.", "values": {"electron_mass_mₑ": 1.0, "electron_masses_by_direction_mₑ": {"at 5° from a": 0.98, "along b": 0.99, "at 5° from the normal to the ab plane": 1.1}, "electron_density_of_states_mass_mₑ": 0.97, "effective_density_of_conduction_states_at_300_K_per_cm3": 2.4e+19, "conduction_bottom_at": "Γ", "distance_to_the_next_conduction_band_eV": 0.36, "hole_mass_mₑ": 6.5, "hole_masses_by_direction_mₑ": {"at 2° from c": 4.3, "at 2° from the normal to the bc plane": 7.6, "along b": 10}, "hole_density_of_states_mass_mₑ": 7.4, "effective_density_of_valence_states_at_300_K_per_cm3": 5.1e+20, "valence_top_at": "zone-boundary point k = (0, 1, 0)", "distance_to_the_next_valence_band_eV": 0.0}, "structure": {"cell": {"a": 13.199, "b": 13.64, "c": 12.447, "beta": 108.94}, "sites": [["La", "4g", 0, 0.1826, 0], ["La", "8j", 0.0026, 0.1702, 0.3121], ["La", "8j", 0.1529, 0.33, 0.554], ["La", "8j", 0.1762, 0.3454, 0.2263], ["La", "8j", 0.181, 0.3452, 0.8915], ["P", "4i", 0.1655, 0, 0.2598], ["P", "4i", 0.1688, 0, 0.8813], ["P", "4i", 0.4946, 0, 0.6812], ["O", "4h", 0, 0.2178, 0.5], ["O", "4i", 0.0746, 0, 0.3148], ["O", "4i", 0.1828, 0, 0.7621], ["O", "4i", 0.2726, 0, 0.3602], ["O", "4i", 0.2819, 0, 0.9722], ["O", "4i", 0.384, 0, 0.7015], ["O", "4i", 0.4153, 0, 0.203], ["O", "8j", 0.0005, 0.4065, 0.615], ["O", "8j", 0.0007, 0.2805, 0.1631], ["O", "8j", 0.1088, 0.0932, 0.8952], ["O", "8j", 0.1556, 0.0934, 0.1874], ["O", "8j", 0.164, 0.2458, 0.7234], ["O", "8j", 0.1685, 0.27, 0.0554], ["O", "8j", 0.1719, 0.2516, 0.3871]], "relaxed_in": "r²SCAN", "starting_structure": "a calculated one from the Materials Project"}, "ground_state": {"method": "r²SCAN", "program": "dft", "energy_above_hull_meV_per_atom": 0, "magnetic_order": "none"}, "notes_on_the_results": {"notes": ["The valence band comes within 0.02 eV of its top at Γ too.", "A check of the slopes at some points suggests that the interpolation makes the holes about 10% too heavy.", "The remaining notes are on the crystal's structure and ground state.", "The crystal's relaxation began in space group Cm with 66 atoms in the primitive cell, and ended within 0.03 Å of the higher symmetry of space group C2/m."]}, "run_times": {"this_property": ["r²SCAN single point with band energies, 5 runs (66 atoms, 12 k-points): from 32 s (bands at 22 k-points) to 5.2 min (bands at 320 k-points) on 16 vCPUs (AMD EPYC), summing to 16 min.", "BoltzTraP2, band interpolation and Boltzmann transport (66 atoms, 20 bands, 299 irreducible k-points): 4 s on 4 vCPUs (AMD EPYC).", "Together these used 4.3 vCPU-hours."]}}